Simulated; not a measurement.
{"formula": "ZnInPS", "space_group": "R3m", "property": "self-trapping of a carrier as a small polaron", "of": {"carrier": "electron"}, "method": {"name": "r²SCAN supercell at one k-point, searched from several distortions in PBEsol, with the carrier's self-interaction avoided by taking its energy from an orbital of the distorted, neutral cell and its forces from a run with a twentieth of it", "program": "VASP 6.6.1, with our DFT code for the permittivities", "known_error": "In 34 cases in oxides and halides, of which only three were free holes, it agreed with measurement on whether a carrier traps itself."}, "notes": ["A starting distortion around a single atom was calculated for In and Zn, and for no other element.", "The remaining notes are on the crystal's structure and ground state.", "The gap in r²SCAN is typically 20 to 30% too narrow, by our tests."], "structure": {"cell": {"a": 4.033, "c": 19.538}, "sites": [["Zn", "3a", 0, 0, 0], ["In", "3a", 0, 0, 0.4977], ["P", "3a", 0, 0, 0.1196], ["S", "3a", 0, 0, 0.6279]], "relaxed_in": "r²SCAN", "starting_structure": "a calculated one from the Alexandria database"}, "values": {"trapping_energy_eV": 0.0}, "ground_state": {"method": "r²SCAN", "program": "our DFT code", "energy_above_hull_meV_per_atom": 67, "magnetic_order": "none"}, "notes_on_the_results": {"notes": ["The supercell has 48 atoms, and its images lie 10.6 Å apart. In that cell, at one mean-value k-point, away from Γ, VASP relaxed three starting distortions with PBEsol, in which none bound the electron, and then the likeliest of them with r²SCAN. In r²SCAN, at that k-point, the undistorted cell's lowest empty orbital is 39% on Zn, 37% on S, 13% on P and 11% on In, counting only what lies within spheres about the atoms, which would miss much of it if it is s-like.", "No self-trapped electron was found. From the likeliest starting structure it spread too far to count as localised in both functionals, even when the forces that it exerts on the atoms were artificially increased. So the trapping energy is given as 0. A large polaron, wider than the cell, isn't ruled out."]}, "run_times": {"this_property": ["Our DFT code, r²SCAN single point (4 atoms, 108 k-points): 3 s on 4 vCPUs (AMD EPYC).", "Our DFT code, r²SCAN DFPT Γ-point phonons, permittivity and Born charges with their ground state (4 atoms, 256 k-points, 864-point k-mesh for the density and further k-points of its own for the field's response): 21 s on 16 vCPUs (AMD EPYC)."]}}